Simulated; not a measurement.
{"formula": "MoSe2", "space_group": "P6_3/mmc", "property": "the electronic and static permittivities, Born charges and optical vibrations at Γ", "method": {"name": "the dielectric response, starting from the crystal as relaxed in r²SCAN0", "program": "our DFT code", "run_in": "r²SCAN0", "by_quantity": ["birefringence: r²SCAN0, of the electrons alone, at long wavelengths; in size", "refractive index: r²SCAN0, of the electrons alone, at long wavelengths"], "in_general": "Perturbation theory gives the electronic permittivity and, except in most magnets, the Born charges. Where it can't take the ground state's functional, another stands in. Harmonic vibrations give the ions' part. Against measurements, r²SCAN's electronic permittivity was typically 5% off (HSE06's 2%), at worst 31% high or 66% low, and the top frequency 3%. Across 120 crystals, r²SCAN's static permittivity was typically 4% off below 20, and 21% above. Our DFT code gives the electrons' response and force constants. A repeat uses VASP. Our own scripts take slopes where runs give only forces or Berry phases, impose symmetry and sum rules, find the modes, and apply Gonze and Lee's formulas.", "caveats": ["Our DFT code calculated the response to a field and the vibrations at Γ by perturbation theory in r²SCAN0, for the relaxed crystal. The field's k-mesh was a little too coarse. So the response is corrected by two thirds of the change that r²SCAN shows from that mesh to a converged one, since HSE06's electronic permittivity changed by about that share in our tests."]}, "caution": "Some of these results are doubtful; see the notes after them.", "structure": {"cell": {"a": 3.283, "c": 13.677}, "sites": [["Mo", "2c", "1/3", "2/3", 0.25], ["Se", "4f", "1/3", "2/3", 0.6299]], "relaxed_in": "r²SCAN0", "starting_structure": "a calculated one from the Materials Project"}, "values": {"electronic_permittivity": 11.26, "static_permittivity": 11.6, "refractive_index": 3.356, "birefringence": 1.554, "lowest_optical_vibration_at_Γ_in_cm⁻¹": 17, "highest_vibration_at_Γ_without_the_longitudinal_shift_in_cm⁻¹": 376, "highest_vibration_at_Γ_with_the_longitudinal_shift_in_cm⁻¹": 376}, "notes_on_the_results": {"notes": ["Our DFT code calculated the response to a field and the vibrations at Γ by perturbation theory in r²SCAN0, for the relaxed crystal. The field's k-mesh was a little too coarse. So the response is corrected by two thirds of the change that r²SCAN shows from that mesh to a converged one, since HSE06's electronic permittivity changed by about that share in our tests. Uncorrected, its mean is 10.97.", "Electronic permittivity ε∞, with the ions held: 14.38 in the plane of a and b and 5.01 along c, with a mean of 11.26. Well below the gap and above the vibrations, the mean gives a refractive index of 3.356, and the birefringence is 1.554, with the lower index for a field along c.", "Born charges in e, as means over directions: Mo −1.39 (principal values −1.80, −1.80 and −0.57), Se +0.69 (principal values +0.28, +0.90 and +0.90).", "Static permittivity, with the ions free and the cell held: 14.8 in the plane of a and b and 5.04 along c, with a mean of 11.6. Of the 0.31 that the ions add to the mean, 0.30 comes from the vibration at 303 cm⁻¹ (kinetic energy 62% Mo and 38% Se). The polar vibrations' mean frequency, weighted by what each adds and taken over inverse squares, is 304 cm⁻¹.", "Optical vibrations at Γ, without the longitudinal shift, in cm⁻¹: 17 (×2), 26, 177 (×2), 178 (×2), 256, 257, 303 (×2), 303* (×2), 374*, 376. Those marked * are infrared-active. The lowest one's kinetic energy is 62% Se and 38% Mo, and the highest one's 62% Mo and 38% Se. With the field that a long polar wave brings, the highest frequency in any direction is 376 cm⁻¹.", "The lowest frequency is too near zero to tell whether the crystal would distort, since for such a vibration a real one under 20 cm⁻¹ can't be told from an imaginary one."], "on_the_method": {"caveats": ["The lowest frequency is too near zero to tell whether the crystal would distort, since for such a vibration a real one under 20 cm⁻¹ can't be told from an imaginary one."]}}, "run_times": {"this_calculation": ["Our DFT code, r²SCAN0 DFPT Γ-point phonons with their ground state (6 atoms, 128 k-points): 2.2 min on 32 vCPUs (AMD EPYC).", "Our DFT code, r²SCAN0 single point (6 atoms, 54 k-points): 15 s on 16 vCPUs (Intel Xeon).", "Our DFT code, r²SCAN0 DFPT permittivity and Born charges with their ground state (6 atoms, 54 k-points): 1.7 min on 16 vCPUs (Intel Xeon).", "Our DFT code, r²SCAN DFPT permittivity and Born charges with their ground state, 2 runs (6 atoms): 69 s (54 k-points) and 2.9 min (128 k-points, 128-point k-mesh for the field's response in a reduced basis) on 4 vCPUs (Intel Xeon).", "Together these used 1.9 vCPU-hours."]}}